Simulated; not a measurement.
{"material": "Ag₃In on Si(111)", "family": "metallic compounds on silicon and germanium", "design": {"semiconductor": "Si", "face": "(111)", "contact": "Ag3In"}, "name": "Ag₃In on Si(111)", "semiconductor": "Si", "semiconductor_face": "(111)", "contact": "Ag3In", "contact_structure": "relaxed from COD 1510013", "contact_space_group": "Pm-3m", "spin": "none, so any magnetic order is left out", "terminating_element": null, "segregated_element": null, "method": "Periodic cells of alternating semiconductor and contact, each with two interfaces and its own orientation of the contact, which takes the strain. The learned potential PET-MAD chose each cell's endings and arrangement. Our DFT code then relaxed all but the semiconductor's middle in r²SCAN (PAW, 480 eV). A barrier joins r²SCAN's Fermi level to the bulk's HSE06 band edges through the electrostatic potential in that middle, with spin–orbit coupling in the valence edge. It and the interface energy are means of the cell's two interfaces. The interface energy is against the bulk semiconductor and the strained contact, whose strain energy is the learned potential's, at the chemical potentials given, which are in the middle of any range that is left free, and against the pure element for any added atoms. That with no reservoir has each cell at the potentials that favour it least, of those that the two crystals allow. A relaxation has settled once its forces are under 0.12 eV/Å and the next step promises under 0.03 eV, or once they are under 0.35 eV/Å and two steps have gained under 0.03 eV.", "check_against_measurements": {"summary": "This method failed its comparison with measurements on such contacts. Against published barriers of 12 compound contacts on Si and Ge, half of them sputtered nitrides and most with one reading, it was 0.30 eV off (root mean square). The difference between two contacts was 0.36 eV off, which is worse than the 0.26 eV of predicting none, and had the right sign in only 7 of 18 pairs that differ by 0.2 eV or more. Three of the nitrides, including the worst miss, had an amorphous layer at the interface, which the calculation lacks, but it fails without them too. SiGe and interface energies are unchecked. So these values are this method's, and aren't known to be a real contact's.", "properties": {}}, "notes": ["every interface is clean and at 0 K; the search lets the outer 3 to 4 Å of each crystal mix, which for a reactive metal can take up most or all of the contact, as that may be only 11 Å thick", "the search is short and can miss the lowest arrangement, and the barriers have no image lowering or band bending", "the k-mesh is shifted to leave out the zone's centre, so states at a band's very edge aren't sampled; a negative barrier means that the Fermi level lies in the band, and its size is rough", "VASP supplied the band edges' small steps from the k-mesh to the true extrema, and the spin–orbit shift"], "electron_barrier_eV": 0.76, "hole_barrier_eV": 0.36, "hse06_band_gap_eV": 1.12, "interface_energy_J_per_m2": 0.67, "interface_energy_with_no_reservoir_J_per_m2": 0.67, "values_are": "means over the cells", "cells_without_a_result": 0, "barrier_standard_error_eV": 0.1, "barrier_standard_error_is": "from the 0.14 eV by which such a contact's cells usually scatter", "chemical_potentials_against_the_elements_eV": {"Si": 0.0, "Ag": -0.03, "In": -0.08}, "cells": [{"contact_face": "(111)", "contact_strains_percent": [-0.7, -0.7], "area_angstrom2": 89.7, "formula": "Ag54In18Si112", "electron_barrier_eV": 0.76, "hole_barrier_eV": 0.36, "interface_energy_J_per_m2": 0.66, "k_mesh": [4, 4, 1], "largest_force_eV_per_angstrom": 0.04, "relaxation_settled": true, "thickest_mixed_layer_angstrom": 0.0, "contact_atoms": 72, "contact_atoms_over_3.6_angstrom_from_the_semiconductors": 48, "structure_from_the_learned_potential": {"lattice_angstrom": [[-1.923, 9.993, 0.0], [-7.693, -6.662, 0.0], [1.984, -1.121, 39.882]], "species": ["In", "Ag", "In", "Ag", "Ag", "Ag", "Ag", "Ag", "Ag", "Ag", "Ag", "In", "Ag", "Ag", "Ag", "In", "In", "In", "Ag", "Ag", "Ag", "Ag", "Ag", "Ag", "Si", "Si", "Si", "Si", "Si", "Si", "Si", "Si", "Si", "Si", "Si", "Si", "Si", "Si", "Si", "Si", "Si", "Si", "Si", "Si", "Si", "Si", "Si", "Si", "Si", "Si", "Si", "Si", "Si", "Si", "Si", "Si", "Si", "Si", "Si", "Si", "Si", "Si", "Si", "Si", "Si", "Si", "Si", "Si", "Si", "Si", "Si", "Si", "Si", "Si", "Si", "Si", "Si", "Si", "Si", "Si", "Si", "Si", "Si", "Si", "Si", "Si", "Si", "Si", "Si", "Si", "Si", "Si", "Si", "Si", "Si", "Si", "Si", "Si", "Si", "Si", "Si", "Si", "Si", "Si", "Si", "Si", "Si", "Si", "Si", "Si", "Si", "Si", "Si", "Si", "Si", "Si", "Si", "Si", "Si", "Si", "Si", "Si", "Si", "Si", "Si", "Si", "Si", "Si", "Si", "Si", "Si", "Si", "Si", "Si", "Si", "Si", "Ag", "Ag", "Ag", "Ag", "Ag", "Ag", "In", "In", "In", "Ag", "Ag", "Ag", "In", "Ag", "Ag", "Ag", "Ag", "Ag", "Ag", "Ag", "Ag", "Ag", "In", "In", "Ag", "Ag", "Ag", "In", "Ag", "Ag", "Ag", "In", "Ag", "Ag", "Ag", "In", "Ag", "Ag", "Ag", "In", "Ag", "Ag", "Ag", "In", "Ag", "Ag", "Ag", "In"], "cartesian_positions_angstrom": [[-1.971, -1.101, -16.345], [-4.807, 6.119, -16.335], [-5.811, 3.336, -16.298], [-3.91, 1.072, -16.329], [-8.729, 2.817, -16.324], [-6.811, 0.552, -16.27], [-2.909, 3.872, -16.27], [-5.801, -4.407, -16.27], [-1.961, 6.698, -16.247], [-4.836, -1.688, -16.244], [-1.039, 1.669, -16.23], [-7.737, -2.218, -16.163], [-7.184, 2.225, -13.909], [-6.079, 5.077, -13.908], [-4.159, 2.702, -13.907], [-5.247, 0.059, -13.872], [-7.003, -5.511, -13.869], [-3.258, 5.471, -13.865], [-2.32, 8.398, -13.81], [-3.187, -2.224, -13.81], [-2.327, 0.513, -13.788], [-8.172, -0.551, -13.695], [-6.084, -2.678, -13.678], [-1.268, 3.248, -13.667], [-1.914, -1.111, -11.529], [-3.834, 2.214, -11.461], [-5.757, 5.554, -11.459], [-7.688, 2.225, -11.453], [-1.919, 5.546, -11.419], [-7.676, -4.44, -11.411], [-5.765, -1.103, -11.412], [-5.758, 3.33, -10.628], [-3.85, 6.68, -10.621], [-3.816, 0.0, -10.62], [-1.924, 9.974, -10.618], [-1.933, 3.321, -10.615], [-7.687, 0.022, -10.614], [-5.741, -3.341, -10.614], [-5.763, 3.333, -8.261], [-3.84, 6.67, -8.255], [-3.837, -0.001, -8.254], [-9.616, 3.333, -8.253], [-1.913, 3.332, -8.246], [-7.693, 0.001, -8.246], [-5.765, -3.324, -8.245], [-7.687, 4.442, -7.468], [-5.763, 1.113, -7.468], [-3.843, 4.446, -7.467], [-3.84, -2.218, -7.461], [-7.688, -2.217, -7.459], [-1.919, 1.112, -7.461], [-1.92, 7.777, -7.461], [-7.693, -2.221, -5.104], [-1.923, 7.773, -5.104], [-5.77, 1.11, -5.104], [-7.693, 4.442, -5.104], [-1.923, 1.11, -5.104], [-3.846, 4.442, -5.104], [-3.846, -2.221, -5.104], [-5.77, -1.11, -4.318], [-7.693, 2.221, -4.318], [-3.846, 2.221, -4.318], [-5.77, 5.552, -4.318], [-7.693, -4.442, -4.318], [-1.923, 5.552, -4.318], [-1.923, -1.11, -4.318], [-5.77, -1.11, -1.963], [-7.693, 2.221, -1.963], [-3.846, 2.221, -1.963], [-5.77, 5.552, -1.963], [-7.693, -4.442, -1.963], [-1.923, 5.552, -1.963], [-1.923, -1.11, -1.963], [-3.846, 0.0, -1.178], [-5.77, 3.331, -1.178], [-1.923, 3.331, -1.178], [-3.846, 6.662, -1.178], [-5.77, -3.331, -1.178], [-7.693, 0.0, -1.178], [-1.923, 9.993, -1.178], [-3.846, 0.0, 1.178], [-5.77, 3.331, 1.178], [-1.923, 3.331, 1.178], [-3.846, 6.662, 1.178], [-5.77, -3.331, 1.178], [-7.693, 0.0, 1.178], [-1.923, 9.993, 1.178], [-1.923, 1.11, 1.963], [-3.846, 4.442, 1.963], [-7.693, -2.221, 1.963], [-1.923, 7.773, 1.963], [-3.846, -2.221, 1.963], [-5.77, 1.11, 1.963], [-7.693, 4.442, 1.963], [-1.923, 1.11, 4.318], [-3.846, 4.442, 4.318], [-7.693, -2.221, 4.318], [-1.923, 7.773, 4.318], [-3.846, -2.221, 4.318], [-5.77, 1.11, 4.318], [-7.693, 4.442, 4.318], [-7.693, -4.442, 5.104], [-1.923, 5.552, 5.104], [-5.77, -1.11, 5.104], [-7.693, 2.221, 5.104], [-1.923, -1.11, 5.104], [-3.846, 2.221, 5.104], [-5.77, 5.552, 5.104], [-3.853, 2.219, 7.459], [-1.929, 5.553, 7.46], [-7.702, 2.218, 7.461], [-1.927, -1.113, 7.461], [-5.777, 5.553, 7.468], [-7.698, -4.444, 7.468], [-5.778, -1.114, 7.468], [-5.776, 3.324, 8.243], [-3.848, 0.0, 8.243], [-1.934, 3.332, 8.243], [-7.703, 0.001, 8.254], [-3.848, 6.662, 8.253], [-1.93, 9.986, 8.256], [-5.778, -3.334, 8.262], [-5.8, 3.338, 10.612], [-3.856, -0.024, 10.612], [-1.915, 3.339, 10.612], [-3.848, 6.678, 10.619], [-7.726, -0.003, 10.62], [-9.615, 3.311, 10.623], [-5.782, -3.333, 10.629], [-5.777, 1.101, 11.411], [-3.865, 4.436, 11.41], [-1.933, 1.114, 11.416], [-3.855, -2.226, 11.454], [-7.707, 4.435, 11.46], [-7.708, -2.217, 11.46], [-1.936, 7.769, 11.53], [-2.602, 3.415, 13.664], [-5.481, 2.683, 13.668], [-3.4, 0.553, 13.68], [-8.378, 2.23, 13.796], [-1.543, 6.153, 13.791], [-3.481, 8.261, 13.799], [-6.32, -0.054, 13.862], [-0.612, 1.195, 13.864], [-4.552, 5.516, 13.866], [-4.384, -2.223, 13.902], [-7.401, 4.92, 13.904], [-7.404, -2.703, 13.903], [-3.827, 2.22, 16.158], [-6.73, 1.691, 16.234], [-2.833, 4.997, 16.23], [-1.915, -0.033, 16.238], [-5.761, 4.411, 16.263], [-4.758, -0.549, 16.263], [-0.964, 2.794, 16.266], [-7.655, -1.067, 16.32], [-4.761, 7.177, 16.322], [-8.682, 3.88, 16.326], [-5.752, -3.33, 16.295], [-1.901, 7.77, 16.337], [-6.063, -1.674, 18.742], [-7.033, -4.434, 18.746], [-6.082, 6.099, 18.742], [-1.254, 4.438, 18.718], [-2.237, 9.442, 18.738], [-3.187, 6.644, 18.733], [-7.982, 0.561, 18.735], [-3.192, -1.119, 18.719], [-4.145, 3.877, 18.663], [-5.106, 1.112, 18.665], [-2.231, 1.662, 18.667], [-7.034, 3.337, 18.722], [-1.572, 6.096, 21.138], [-2.546, 3.317, 21.131], [-7.35, -2.779, 21.21], [-4.467, 5.541, 21.154], [-3.517, 0.555, 21.134], [-4.474, -2.229, 21.208], [-3.523, 8.317, 21.139], [-6.386, 0.004, 21.157], [-7.357, 4.997, 21.214], [-8.314, 2.234, 21.143], [-5.422, 2.777, 21.135], [-0.63, 1.109, 21.162]]}, "structure_relaxed_in_r2scan": {"lattice_angstrom": [[-1.923, 9.993, 0.0], [-7.693, -6.662, 0.0], [1.796, -1.206, 39.86]], "species": ["In", "Ag", "In", "Ag", "Ag", "Ag", "Ag", "Ag", "Ag", "Ag", "Ag", "In", "Ag", "Ag", "Ag", "In", "In", "In", "Ag", "Ag", "Ag", "Ag", "Ag", "Ag", "Si", "Si", "Si", "Si", "Si", "Si", "Si", "Si", "Si", "Si", "Si", "Si", "Si", "Si", "Si", "Si", "Si", "Si", "Si", "Si", "Si", "Si", "Si", "Si", "Si", "Si", "Si", "Si", "Si", "Si", "Si", "Si", "Si", "Si", "Si", "Si", "Si", "Si", "Si", "Si", "Si", "Si", "Si", "Si", "Si", "Si", "Si", "Si", "Si", "Si", "Si", "Si", "Si", "Si", "Si", "Si", "Si", "Si", "Si", "Si", "Si", "Si", "Si", "Si", "Si", "Si", "Si", "Si", "Si", "Si", "Si", "Si", "Si", "Si", "Si", "Si", "Si", "Si", "Si", "Si", "Si", "Si", "Si", "Si", "Si", "Si", "Si", "Si", "Si", "Si", "Si", "Si", "Si", "Si", "Si", "Si", "Si", "Si", "Si", "Si", "Si", "Si", "Si", "Si", "Si", "Si", "Si", "Si", "Si", "Si", "Si", "Si", "Ag", "Ag", "Ag", "Ag", "Ag", "Ag", "In", "In", "In", "Ag", "Ag", "Ag", "In", "Ag", "Ag", "Ag", "Ag", "Ag", "Ag", "Ag", "Ag", "Ag", "In", "In", "Ag", "Ag", "Ag", "In", "Ag", "Ag", "Ag", "In", "Ag", "Ag", "Ag", "In", "Ag", "Ag", "Ag", "In", "Ag", "Ag", "Ag", "In", "Ag", "Ag", "Ag", "In"], "cartesian_positions_angstrom": [[-1.933, -1.075, -16.349], [-4.774, 6.15, -16.314], [-5.791, 3.355, -16.223], [-3.861, 1.107, -16.342], [-8.696, 2.837, -16.317], [-6.79, 0.579, -16.247], [-2.874, 3.872, -16.25], [-5.761, -4.362, -16.249], [-1.943, 6.704, -16.23], [-4.798, -1.621, -16.245], [-0.98, 1.694, -16.256], [-7.699, -2.187, -16.143], [-7.198, 2.224, -13.882], [-6.068, 5.092, -13.88], [-4.166, 2.708, -13.885], [-5.238, 0.078, -13.847], [-6.999, -5.504, -13.862], [-3.256, 5.492, -13.851], [-2.331, 8.397, -13.818], [-3.192, -2.188, -13.84], [-2.315, 0.541, -13.837], [-8.172, -0.538, -13.686], [-6.062, -2.657, -13.693], [-1.259, 3.254, -13.678], [-1.936, -1.131, -11.552], [-3.866, 2.198, -11.439], [-5.78, 5.534, -11.426], [-7.71, 2.206, -11.43], [-1.946, 5.52, -11.392], [-7.697, -4.459, -11.395], [-5.789, -1.118, -11.396], [-5.782, 3.314, -10.611], [-3.869, 6.672, -10.618], [-3.826, -0.022, -10.624], [-1.956, 9.952, -10.621], [-1.952, 3.297, -10.606], [-7.71, 0.0, -10.607], [-5.764, -3.353, -10.604], [-5.778, 3.324, -8.252], [-3.851, 6.659, -8.254], [-3.847, -0.011, -8.259], [-9.628, 3.323, -8.257], [-1.925, 3.32, -8.24], [-7.707, -0.01, -8.241], [-5.776, -3.333, -8.24], [-7.7, 4.433, -7.466], [-5.772, 1.102, -7.469], [-3.852, 4.436, -7.467], [-3.848, -2.227, -7.461], [-7.698, -2.228, -7.459], [-1.928, 1.1, -7.46], [-1.93, 7.768, -7.46], [-7.693, -2.221, -5.104], [-1.923, 7.773, -5.104], [-5.77, 1.11, -5.104], [-7.693, 4.442, -5.104], [-1.923, 1.11, -5.104], [-3.846, 4.442, -5.104], [-3.846, -2.221, -5.104], [-5.77, -1.11, -4.318], [-7.693, 2.221, -4.318], [-3.846, 2.221, -4.318], [-5.77, 5.552, -4.318], [-7.693, -4.442, -4.318], [-1.923, 5.552, -4.318], [-1.923, -1.11, -4.318], [-5.77, -1.11, -1.963], [-7.693, 2.221, -1.963], [-3.846, 2.221, -1.963], [-5.77, 5.552, -1.963], [-7.693, -4.442, -1.963], [-1.923, 5.552, -1.963], [-1.923, -1.11, -1.963], [-3.846, 0.0, -1.178], [-5.77, 3.331, -1.178], [-1.923, 3.331, -1.178], [-3.846, 6.662, -1.178], [-5.77, -3.331, -1.178], [-7.693, 0.0, -1.178], [-1.923, 9.993, -1.178], [-3.846, 0.0, 1.178], [-5.77, 3.331, 1.178], [-1.923, 3.331, 1.178], [-3.846, 6.662, 1.178], [-5.77, -3.331, 1.178], [-7.693, 0.0, 1.178], [-1.923, 9.993, 1.178], [-1.923, 1.11, 1.963], [-3.846, 4.442, 1.963], [-7.693, -2.221, 1.963], [-1.923, 7.773, 1.963], [-3.846, -2.221, 1.963], [-5.77, 1.11, 1.963], [-7.693, 4.442, 1.963], [-1.923, 1.11, 4.318], [-3.846, 4.442, 4.318], [-7.693, -2.221, 4.318], [-1.923, 7.773, 4.318], [-3.846, -2.221, 4.318], [-5.77, 1.11, 4.318], [-7.693, 4.442, 4.318], [-7.693, -4.442, 5.104], [-1.923, 5.552, 5.104], [-5.77, -1.11, 5.104], [-7.693, 2.221, 5.104], [-1.923, -1.11, 5.104], [-3.846, 2.221, 5.104], [-5.77, 5.552, 5.104], [-3.843, 2.229, 7.458], [-1.919, 5.563, 7.461], [-7.692, 2.227, 7.461], [-1.917, -1.106, 7.461], [-5.764, 5.56, 7.466], [-7.688, -4.436, 7.467], [-5.768, -1.101, 7.469], [-5.765, 3.334, 8.241], [-3.833, 0.011, 8.241], [-1.922, 3.343, 8.24], [-7.693, 0.012, 8.259], [-3.836, 6.671, 8.257], [-1.919, 9.997, 8.254], [-5.762, -3.324, 8.252], [-5.777, 3.353, 10.604], [-3.83, -0.0, 10.606], [-1.895, 3.365, 10.605], [-3.815, 6.703, 10.621], [-7.714, 0.022, 10.624], [-9.594, 3.32, 10.619], [-5.759, -3.314, 10.612], [-5.75, 1.119, 11.396], [-3.843, 4.458, 11.395], [-1.902, 1.142, 11.393], [-3.831, -2.206, 11.429], [-7.684, 4.459, 11.428], [-7.674, -2.198, 11.439], [-1.911, 7.792, 11.553], [-2.591, 3.42, 13.676], [-5.48, 2.669, 13.694], [-3.373, 0.548, 13.686], [-8.35, 2.201, 13.839], [-1.535, 6.134, 13.837], [-3.443, 8.27, 13.82], [-6.305, -0.066, 13.85], [-0.594, 1.184, 13.853], [-4.539, 5.517, 13.862], [-4.344, -2.215, 13.882], [-7.395, 4.913, 13.881], [-7.377, -2.697, 13.886], [-3.817, 2.21, 16.144], [-6.719, 1.646, 16.247], [-2.844, 4.992, 16.256], [-1.882, -0.019, 16.232], [-5.754, 4.386, 16.252], [-4.728, -0.557, 16.246], [-0.95, 2.813, 16.252], [-7.655, -1.083, 16.341], [-4.743, 7.179, 16.319], [-8.665, 3.869, 16.319], [-5.726, -3.333, 16.224], [-1.889, 7.763, 16.35], [-6.076, -1.692, 18.724], [-7.033, -4.436, 18.711], [-6.1, 6.099, 18.713], [-1.28, 4.415, 18.734], [-2.249, 9.446, 18.736], [-3.215, 6.64, 18.754], [-8.001, 0.539, 18.758], [-3.216, -1.118, 18.703], [-4.161, 3.861, 18.671], [-5.122, 1.097, 18.658], [-2.245, 1.656, 18.646], [-7.04, 3.327, 18.713], [-1.637, 6.061, 21.126], [-2.622, 3.29, 21.154], [-7.41, -2.803, 21.216], [-4.542, 5.519, 21.15], [-3.58, 0.549, 21.132], [-4.534, -2.242, 21.2], [-3.579, 8.309, 21.098], [-6.442, -0.028, 21.154], [-7.419, 4.985, 21.191], [-8.366, 2.204, 21.109], [-5.48, 2.748, 21.15], [-0.685, 1.098, 21.128]]}}, {"contact_face": "(111)", "contact_strains_percent": [-0.7, -0.7], "area_angstrom2": 89.7, "formula": "Ag54In18Si112", "electron_barrier_eV": 0.76, "hole_barrier_eV": 0.36, "interface_energy_J_per_m2": 0.67, "k_mesh": [4, 4, 1], "largest_force_eV_per_angstrom": 0.038, "relaxation_settled": true, "thickest_mixed_layer_angstrom": 0.0, "contact_atoms": 72, "contact_atoms_over_3.6_angstrom_from_the_semiconductors": 48, "structure_from_the_learned_potential": {"lattice_angstrom": [[-1.923, 9.993, 0.0], [-7.693, -6.662, 0.0], [1.16, -4.442, 39.866]], "species": ["In", "In", "Ag", "In", "Ag", "Ag", "Ag", "Ag", "Ag", "Ag", "Ag", "Ag", "Ag", "Ag", "Ag", "In", "In", "In", "Ag", "Ag", "Ag", "Ag", "Ag", "Ag", "Si", "Si", "Si", "Si", "Si", "Si", "Si", "Si", "Si", "Si", "Si", "Si", "Si", "Si", "Si", "Si", "Si", "Si", "Si", "Si", "Si", "Si", "Si", "Si", "Si", "Si", "Si", "Si", "Si", "Si", "Si", "Si", "Si", "Si", "Si", "Si", "Si", "Si", "Si", "Si", "Si", "Si", "Si", "Si", "Si", "Si", "Si", "Si", "Si", "Si", "Si", "Si", "Si", "Si", "Si", "Si", "Si", "Si", "Si", "Si", "Si", "Si", "Si", "Si", "Si", "Si", "Si", "Si", "Si", "Si", "Si", "Si", "Si", "Si", "Si", "Si", "Si", "Si", "Si", "Si", "Si", "Si", "Si", "Si", "Si", "Si", "Si", "Si", "Si", "Si", "Si", "Si", "Si", "Si", "Si", "Si", "Si", "Si", "Si", "Si", "Si", "Si", "Si", "Si", "Si", "Si", "Si", "Si", "Si", "Si", "Si", "Si", "Ag", "Ag", "Ag", "Ag", "Ag", "Ag", "In", "In", "In", "Ag", "Ag", "Ag", "Ag", "Ag", "Ag", "Ag", "Ag", "Ag", "In", "Ag", "In", "Ag", "Ag", "In", "Ag", "Ag", "Ag", "In", "Ag", "Ag", "Ag", "In", "Ag", "Ag", "Ag", "In", "Ag", "Ag", "Ag", "In", "Ag", "Ag", "Ag", "In", "Ag", "Ag", "Ag", "In"], "cartesian_positions_angstrom": [[-2.521, 2.147, -16.275], [-4.475, -3.346, -16.269], [-7.334, 3.853, -16.292], [-8.354, 1.034, -16.263], [-4.47, 4.359, -16.296], [-5.467, 1.622, -16.292], [-7.331, -3.918, -16.28], [-1.586, 4.902, -16.276], [-0.612, -0.04, -16.253], [-3.537, -0.605, -16.252], [-3.511, 7.144, -16.25], [-6.439, -1.159, -16.265], [-4.138, 2.674, -13.89], [-7.092, 2.2, -13.888], [-6.03, 4.994, -13.888], [-5.172, 0.003, -13.872], [-3.201, 5.434, -13.871], [-6.969, -5.578, -13.868], [-2.261, 0.441, -13.792], [-2.267, 8.333, -13.781], [-3.133, -2.27, -13.778], [-1.196, 3.206, -13.746], [-8.098, -0.629, -13.725], [-6.058, -2.732, -13.716], [-1.911, -1.11, -11.528], [-5.756, 5.556, -11.45], [-7.683, 2.223, -11.445], [-3.838, 2.218, -11.443], [-7.673, -4.437, -11.433], [-1.914, 5.542, -11.424], [-5.768, -1.107, -11.422], [-5.759, 3.333, -10.615], [-1.924, 9.978, -10.622], [-3.844, 6.681, -10.623], [-3.816, -0.003, -10.621], [-1.926, 3.319, -10.62], [-7.685, 0.017, -10.617], [-5.745, -3.34, -10.618], [-5.764, 3.335, -8.252], [-9.614, 3.334, -8.255], [-3.839, 6.669, -8.256], [-3.839, -0.002, -8.255], [-1.911, 3.33, -8.249], [-7.692, 0.0, -8.247], [-5.765, -3.324, -8.247], [-3.84, 4.445, -7.467], [-5.763, 1.113, -7.467], [-7.688, 4.443, -7.466], [-3.839, -2.218, -7.462], [-1.92, 7.777, -7.462], [-1.919, 1.11, -7.462], [-7.687, -2.218, -7.46], [-7.693, -2.221, -5.104], [-1.923, 7.773, -5.104], [-5.77, 1.11, -5.104], [-7.693, 4.442, -5.104], [-1.923, 1.11, -5.104], [-3.846, 4.442, -5.104], [-3.846, -2.221, -5.104], [-5.77, -1.11, -4.318], [-7.693, 2.221, -4.318], [-3.846, 2.221, -4.318], [-5.77, 5.552, -4.318], [-7.693, -4.442, -4.318], [-1.923, 5.552, -4.318], [-1.923, -1.11, -4.318], [-5.77, -1.11, -1.963], [-7.693, 2.221, -1.963], [-3.846, 2.221, -1.963], [-5.77, 5.552, -1.963], [-7.693, -4.442, -1.963], [-1.923, 5.552, -1.963], [-1.923, -1.11, -1.963], [-3.846, 0.0, -1.178], [-5.77, 3.331, -1.178], [-1.923, 3.331, -1.178], [-3.846, 6.662, -1.178], [-5.77, -3.331, -1.178], [-7.693, 0.0, -1.178], [-1.923, 9.993, -1.178], [-3.846, 0.0, 1.178], [-5.77, 3.331, 1.178], [-1.923, 3.331, 1.178], [-3.846, 6.662, 1.178], [-5.77, -3.331, 1.178], [-7.693, 0.0, 1.178], [-1.923, 9.993, 1.178], [-1.923, 1.11, 1.963], [-3.846, 4.442, 1.963], [-7.693, -2.221, 1.963], [-1.923, 7.773, 1.963], [-3.846, -2.221, 1.963], [-5.77, 1.11, 1.963], [-7.693, 4.442, 1.963], [-1.923, 1.11, 4.318], [-3.846, 4.442, 4.318], [-7.693, -2.221, 4.318], [-1.923, 7.773, 4.318], [-3.846, -2.221, 4.318], [-5.77, 1.11, 4.318], [-7.693, 4.442, 4.318], [-7.693, -4.442, 5.104], [-1.923, 5.552, 5.104], [-5.77, -1.11, 5.104], [-7.693, 2.221, 5.104], [-1.923, -1.11, 5.104], [-3.846, 2.221, 5.104], [-5.77, 5.552, 5.104], [-5.778, 5.55, 7.459], [-3.852, 2.216, 7.461], [-7.704, -4.445, 7.461], [-1.929, -1.111, 7.462], [-7.701, 2.219, 7.466], [-5.777, -1.114, 7.467], [-1.929, 5.549, 7.468], [-5.773, 3.332, 8.246], [-3.859, 6.662, 8.246], [-5.78, -3.343, 8.247], [-3.851, -0.003, 8.253], [-1.934, 3.324, 8.254], [-0.009, -0.0, 8.256], [-7.698, -0.001, 8.253], [-5.784, 3.309, 10.616], [-5.802, -3.334, 10.616], [-3.847, 6.668, 10.616], [-1.929, 3.308, 10.62], [-3.847, 0.01, 10.62], [-0.029, -0.004, 10.623], [-7.702, -0.005, 10.616], [-3.865, 4.446, 11.417], [-3.873, -2.231, 11.417], [-7.697, 4.429, 11.439], [-7.711, -2.228, 11.441], [-1.934, 7.767, 11.446], [-5.776, 1.105, 11.454], [-1.937, 1.102, 11.524], [-5.475, 3.843, 13.698], [-4.656, 6.654, 13.716], [-3.61, 1.54, 13.755], [-5.588, -4.064, 13.754], [-1.678, -0.574, 13.776], [-0.825, 2.135, 13.803], [-8.391, 3.214, 13.861], [-4.653, -1.215, 13.863], [-2.65, 4.443, 13.869], [-6.453, 1.024, 13.877], [-1.699, 7.204, 13.883], [-7.511, -1.776, 13.889], [-3.326, -0.079, 16.234], [-4.29, 4.962, 16.258], [-4.308, -2.873, 16.263], [-2.363, 2.731, 16.251], [-0.406, 0.474, 16.255], [-7.129, 4.354, 16.282], [-3.344, 7.717, 16.254], [-1.397, 5.511, 16.289], [-5.203, 2.175, 16.263], [-6.218, -0.642, 16.286], [-8.087, 1.585, 16.291], [-7.165, -3.436, 16.274], [-2.996, -1.733, 18.691], [-2.998, 6.046, 18.717], [-2.03, 8.815, 18.7], [-5.878, 5.487, 18.726], [-1.078, 3.825, 18.717], [-6.844, -5.062, 18.711], [-5.887, -2.292, 18.712], [-2.032, 1.046, 18.681], [-6.832, 2.708, 18.718], [-4.915, 0.487, 18.696], [-3.954, 3.269, 18.712], [-7.801, -0.067, 18.731], [-5.568, -3.947, 21.154], [-5.56, 3.828, 21.16], [-4.602, 6.601, 21.157], [-8.443, 3.271, 21.137], [-3.63, 1.601, 21.149], [-1.711, -0.62, 21.134], [-0.757, 2.156, 21.153], [-4.594, -1.172, 21.129], [-1.711, 7.157, 21.157], [-7.483, -1.724, 21.166], [-6.512, 1.052, 21.149], [-2.675, 4.381, 21.18]]}, "structure_relaxed_in_r2scan": {"lattice_angstrom": [[-1.923, 9.993, 0.0], [-7.693, -6.662, 0.0], [1.317, -4.528, 39.859]], "species": ["In", "In", "Ag", "In", "Ag", "Ag", "Ag", "Ag", "Ag", "Ag", "Ag", "Ag", "Ag", "Ag", "Ag", "In", "In", "In", "Ag", "Ag", "Ag", "Ag", "Ag", "Ag", "Si", "Si", "Si", "Si", "Si", "Si", "Si", "Si", "Si", "Si", "Si", "Si", "Si", "Si", "Si", "Si", "Si", "Si", "Si", "Si", "Si", "Si", "Si", "Si", "Si", "Si", "Si", "Si", "Si", "Si", "Si", "Si", "Si", "Si", "Si", "Si", "Si", "Si", "Si", "Si", "Si", "Si", "Si", "Si", "Si", "Si", "Si", "Si", "Si", "Si", "Si", "Si", "Si", "Si", "Si", "Si", "Si", "Si", "Si", "Si", "Si", "Si", "Si", "Si", "Si", "Si", "Si", "Si", "Si", "Si", "Si", "Si", "Si", "Si", "Si", "Si", "Si", "Si", "Si", "Si", "Si", "Si", "Si", "Si", "Si", "Si", "Si", "Si", "Si", "Si", "Si", "Si", "Si", "Si", "Si", "Si", "Si", "Si", "Si", "Si", "Si", "Si", "Si", "Si", "Si", "Si", "Si", "Si", "Si", "Si", "Si", "Si", "Ag", "Ag", "Ag", "Ag", "Ag", "Ag", "In", "In", "In", "Ag", "Ag", "Ag", "Ag", "Ag", "Ag", "Ag", "Ag", "Ag", "In", "Ag", "In", "Ag", "Ag", "In", "Ag", "Ag", "Ag", "In", "Ag", "Ag", "Ag", "In", "Ag", "Ag", "Ag", "In", "Ag", "Ag", "Ag", "In", "Ag", "Ag", "Ag", "In", "Ag", "Ag", "Ag", "In"], "cartesian_positions_angstrom": [[-2.538, 2.16, -16.255], [-4.496, -3.327, -16.251], [-7.357, 3.878, -16.281], [-8.375, 1.046, -16.242], [-4.481, 4.369, -16.285], [-5.501, 1.642, -16.269], [-7.35, -3.919, -16.31], [-1.604, 4.908, -16.301], [-0.63, -0.027, -16.248], [-3.564, -0.587, -16.222], [-3.534, 7.149, -16.25], [-6.469, -1.143, -16.281], [-4.111, 2.654, -13.875], [-7.092, 2.2, -13.86], [-6.019, 5.003, -13.877], [-5.193, 0.012, -13.846], [-3.208, 5.412, -13.852], [-6.946, -5.581, -13.845], [-2.24, 0.432, -13.804], [-2.282, 8.311, -13.798], [-3.143, -2.259, -13.789], [-1.162, 3.192, -13.776], [-8.114, -0.644, -13.752], [-6.054, -2.711, -13.751], [-1.913, -1.113, -11.524], [-5.756, 5.548, -11.433], [-7.689, 2.214, -11.424], [-3.84, 2.211, -11.428], [-7.673, -4.447, -11.409], [-1.914, 5.536, -11.406], [-5.763, -1.106, -11.396], [-5.761, 3.327, -10.605], [-1.928, 9.97, -10.612], [-3.844, 6.679, -10.618], [-3.811, -0.008, -10.609], [-1.925, 3.312, -10.614], [-7.686, 0.008, -10.604], [-5.744, -3.342, -10.615], [-5.766, 3.332, -8.247], [-9.614, 3.327, -8.249], [-3.84, 6.664, -8.252], [-3.838, -0.004, -8.248], [-1.91, 3.325, -8.246], [-7.693, -0.008, -8.241], [-5.765, -3.326, -8.246], [-3.838, 4.44, -7.467], [-5.764, 1.108, -7.465], [-7.69, 4.441, -7.465], [-3.839, -2.223, -7.461], [-1.919, 7.77, -7.46], [-1.917, 1.107, -7.459], [-7.687, -2.225, -7.457], [-7.693, -2.221, -5.104], [-1.923, 7.773, -5.104], [-5.77, 1.11, -5.104], [-7.693, 4.442, -5.104], [-1.923, 1.11, -5.104], [-3.846, 4.442, -5.104], [-3.846, -2.221, -5.104], [-5.77, -1.11, -4.318], [-7.693, 2.221, -4.318], [-3.846, 2.221, -4.318], [-5.77, 5.552, -4.318], [-7.693, -4.442, -4.318], [-1.923, 5.552, -4.318], [-1.923, -1.11, -4.318], [-5.77, -1.11, -1.963], [-7.693, 2.221, -1.963], [-3.846, 2.221, -1.963], [-5.77, 5.552, -1.963], [-7.693, -4.442, -1.963], [-1.923, 5.552, -1.963], [-1.923, -1.11, -1.963], [-3.846, 0.0, -1.178], [-5.77, 3.331, -1.178], [-1.923, 3.331, -1.178], [-3.846, 6.662, -1.178], [-5.77, -3.331, -1.178], [-7.693, 0.0, -1.178], [-1.923, 9.993, -1.178], [-3.846, 0.0, 1.178], [-5.77, 3.331, 1.178], [-1.923, 3.331, 1.178], [-3.846, 6.662, 1.178], [-5.77, -3.331, 1.178], [-7.693, 0.0, 1.178], [-1.923, 9.993, 1.178], [-1.923, 1.11, 1.963], [-3.846, 4.442, 1.963], [-7.693, -2.221, 1.963], [-1.923, 7.773, 1.963], [-3.846, -2.221, 1.963], [-5.77, 1.11, 1.963], [-7.693, 4.442, 1.963], [-1.923, 1.11, 4.318], [-3.846, 4.442, 4.318], [-7.693, -2.221, 4.318], [-1.923, 7.773, 4.318], [-3.846, -2.221, 4.318], [-5.77, 1.11, 4.318], [-7.693, 4.442, 4.318], [-7.693, -4.442, 5.104], [-1.923, 5.552, 5.104], [-5.77, -1.11, 5.104], [-7.693, 2.221, 5.104], [-1.923, -1.11, 5.104], [-3.846, 2.221, 5.104], [-5.77, 5.552, 5.104], [-5.781, 5.553, 7.458], [-3.856, 2.221, 7.46], [-7.704, -4.443, 7.46], [-1.932, -1.108, 7.461], [-7.702, 2.222, 7.464], [-5.776, -1.113, 7.466], [-1.934, 5.553, 7.468], [-5.776, 3.337, 8.244], [-3.865, 6.666, 8.246], [-5.78, -3.34, 8.247], [-3.851, 0.003, 8.25], [-1.934, 3.326, 8.248], [-0.01, 0.001, 8.252], [-7.698, -0.001, 8.249], [-5.788, 3.319, 10.609], [-5.806, -3.327, 10.615], [-3.854, 6.676, 10.613], [-1.931, 3.308, 10.611], [-3.845, 0.019, 10.614], [-0.037, 0.001, 10.616], [-7.703, 0.001, 10.608], [-3.862, 4.448, 11.394], [-3.877, -2.22, 11.406], [-7.706, 4.435, 11.418], [-7.717, -2.218, 11.429], [-1.937, 7.772, 11.429], [-5.774, 1.114, 11.434], [-1.936, 1.107, 11.524], [-5.482, 3.866, 13.735], [-4.718, 6.684, 13.765], [-3.621, 1.581, 13.775], [-5.612, -4.076, 13.789], [-1.721, -0.543, 13.804], [-0.837, 2.142, 13.812], [-8.396, 3.211, 13.842], [-4.705, -1.203, 13.847], [-2.676, 4.475, 13.857], [-6.474, 1.031, 13.852], [-1.753, 7.232, 13.872], [-7.549, -1.782, 13.886], [-3.353, -0.066, 16.233], [-4.318, 4.979, 16.291], [-4.334, -2.85, 16.3], [-2.388, 2.746, 16.254], [-0.422, 0.484, 16.236], [-7.146, 4.368, 16.314], [-3.371, 7.728, 16.238], [-1.43, 5.523, 16.281], [-5.23, 2.191, 16.246], [-6.24, -0.639, 16.277], [-8.096, 1.588, 16.27], [-7.194, -3.431, 16.266], [-2.977, -1.74, 18.699], [-2.991, 6.042, 18.726], [-2.016, 8.814, 18.671], [-5.875, 5.49, 18.764], [-1.082, 3.829, 18.716], [-6.841, -5.058, 18.709], [-5.889, -2.298, 18.723], [-2.015, 1.035, 18.653], [-6.817, 2.703, 18.705], [-4.902, 0.471, 18.682], [-3.945, 3.256, 18.732], [-7.795, -0.071, 18.731], [-5.522, -3.98, 21.166], [-5.502, 3.79, 21.169], [-4.55, 6.572, 21.18], [-8.383, 3.232, 21.102], [-3.568, 1.561, 21.148], [-1.655, -0.651, 21.121], [-0.706, 2.137, 21.139], [-4.539, -1.208, 21.119], [-1.665, 7.134, 21.138], [-7.431, -1.745, 21.169], [-6.444, 1.023, 21.13], [-2.631, 4.358, 21.206]]}}], "run_times": ["structure search with the learned potential PET-MAD, 2 runs (184 atoms): 945 to 960 s each on 16 vCPUs (AMD EPYC).", "r²SCAN relaxation in our DFT code, 2 runs (184 atoms): 166 to 224 s each on 16 vCPUs (AMD EPYC, Intel Xeon).", "r²SCAN single point in our DFT code (184 atoms): 544 s on 60 vCPUs (Intel Xeon).", "r²SCAN single point in our DFT code (184 atoms): 173 s on 60 vCPUs (Intel Xeon)."]}